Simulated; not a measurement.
{"formula": "C12H14BiBr5N2", "space_group": "P2_1", "property": "band gap under pressure", "method": {"name": "r²SCAN+rVV10, from cells of slightly less and more volume with the shape and atoms relaxed, at 0 K", "program": "dft", "known_error": "In our tests of r²SCAN on nine mostly stiff crystals without moments, the gap's dE/d ln V was on average 1.0 eV from the measured one and its dE/dP 7 meV per GPa, though a soft crystal's error per GPa can be many times that."}, "notes": ["The slopes leave out spin–orbit coupling, which can change them.", "The remaining notes are on the crystal's structure and ground state.", "Without spin–orbit coupling, the gap in r²SCAN+rVV10 of a compound of Pb, Bi or Po can be far wider than the real one, as it is in PbTe and Bi₂Te₃.", "With spin–orbit coupling a gap in r²SCAN+rVV10 is usually too narrow, so it needn't be nearer the real one than the gap without."], "caution": "Some of these results are doubtful; see the notes after them.", "values": {"gap_slope_with_pressure_meV_per_GPa": null, "gap_slope_with_log_volume_eV": null, "least_direct_gap_slope_with_log_volume_eV": null, "hydrostatic_bulk_modulus_GPa": null}, "structure": {"cell": {"a": 5.815, "b": 16.371, "c": 10.116, "beta": 101.72}, "sites": [["N", "2a", 0.0202, 0.0041, 0.3555], ["N", "2a", 0.0212, 0.0951, 0.8471], ["H", "2a", -0.0164, 0.4715, 0.2052], ["H", "2a", 0.1087, 0.4942, 0.0635], ["H", "2a", 0.206, 0.1021, 0.4583], ["H", "2a", 0.104, 0.6016, 0.5448], ["H", "2a", 0.0018, 0.1286, 0.3086], ["H", "2a", 0.2045, 0.9969, 0.9503], ["H", "2a", 0.1837, 0.4714, 0.5069], ["H", "2a", 0.2488, 0.6191, 0.0525], ["H", "2a", 0.2774, 0.7639, 0.1161], ["H", "2a", 0.1987, 0.3266, 0.569], ["H", "2a", 0.2257, 0.886, 0.1387], ["H", "2a", 0.231, 0.0288, 0.2186], ["H", "2a", 0.2975, 0.2237, 0.6784], ["H", "2a", 0.2979, 0.0793, 0.7497], ["Bi", "2a", 0.4958, 0.2995, 0.2444], ["C", "2a", 0.009, 0.8426, 0.2759], ["C", "2a", 0.0048, 0.2574, 0.7712], ["C", "2a", 0.0337, 0.0086, 0.8855], ["C", "2a", 0.0316, 0.0899, 0.3979], ["C", "2a", 0.1344, 0.6454, 0.1134], ["C", "2a", 0.0956, 0.449, 0.5843], ["C", "2a", 0.1461, 0.7266, 0.1495], ["C", "2a", 0.1035, 0.3681, 0.6218], ["C", "2a", 0.1337, 0.9011, 0.2183], ["C", "2a", 0.1375, 0.9809, 0.2599], ["C", "2a", 0.1706, 0.204, 0.7367], ["C", "2a", 0.1756, 0.1237, 0.7755], ["Br", "2a", 0.0034, 0.2977, 0.2357], ["Br", "2a", 0.4263, 0.7228, 0.4993], ["Br", "2a", 0.4251, 0.3791, 0.9902], ["Br", "2a", 0.4722, 0.9574, 0.6313], ["Br", "2a", 0.4706, 0.1417, 0.1224]], "relaxed_in": "r²SCAN+rVV10", "starting_structure": "a measured one from the Crystallography Open Database"}, "ground_state": {"method": "r²SCAN+rVV10", "program": "dft", "energy_above_hull_meV_per_atom": 163, "band_gap_eV": 1.74, "band_gap_with_spin_orbit_eV": 1.53, "magnetic_order": "none"}, "notes_on_the_results": {"notes": ["Under pressure the structure rearranges, with atoms moving by up to 0.17 Å, so the numbers that follow may be far off, and don't count as results. With 2% less and more volume (steps of 0.02 in ln V), and the shape and atoms relaxed, the pressure changes by +0.30 and −0.27 GPa, which is a bulk modulus of 14.3 GPa. Each 1% of volume changes a by 0.10%, b by 0.08% and c by 0.75%, and the angles too. The r²SCAN+rVV10 gap changes by −6 meV when squeezed and by −4 meV when stretched. Those make no single slope. The squeezed side alone gives a dE/d ln V of 0.30 eV and the stretched side −0.21, and neither counts as a result. The least direct gap changes by −7 meV when squeezed and by −4 meV when stretched. Those make no single slope. The squeezed side alone gives a dE/d ln V of 0.33 eV and the stretched side −0.19, and neither counts as a result.", "Its elastic constants didn't settle whether the structure is mechanically stable, and these results are for it with its symmetry kept."]}, "run_times": {"this_property": ["r²SCAN+rVV10 relaxation in a fixed cell, 9 runs (68 atoms, 48 k-points): from 1.7 min (6 steps) to 7.6 min (10 steps) on 16 vCPUs, summing to 42 min.", "r²SCAN+rVV10 single point with band energies, 3 runs (68 atoms, 12 k-points, bands at 33 k-points): 28 to 89 s each on 16 vCPUs, summing to 3.2 min.", "Together these used 12 vCPU-hours."]}}